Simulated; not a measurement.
{"formula": "Ti4Nb2C3S3", "space_group": "C2/c", "property": "relaxed structure and formation energy", "method": {"name": "r²SCAN", "program": "dft", "known_error": "On compounds other than oxides and halides in our tests, it missed measured formation enthalpies by 0.06 eV per atom and volumes by 1.6% on average. Its competing phases and elements may have used any of our builds. Put on one zero, their energies agreed within 0.13 meV per atom in nine of ten, but about one magnetic run in fifty ended in another state."}, "notes": ["A learned potential took the relaxation's first steps, and DFT finished it. No distortion of lower symmetry was looked for, except any that an order of spins or orbitals brings, so the crystal may be unstable against one.", "In our tests the cohesive energies of 22 transition metals missed by 0.4 eV per atom on average, and a compound carries its elements' errors in proportion.", "The states at the Fermi level are averaged over about 0.1 eV.", "A label such as Ti1 counts that element's sites, in the structure's order.", "Our list of phases has no other structure of this formula, so none was compared."], "structure": {"cell": {"a": 9.749, "b": 5.634, "c": 11.733, "beta": 106.06}, "sites": [["Ti", "8f", 0.1157, 0.0813, 0.0978], ["Ti", "8f", 0.2165, 0.0842, 0.4021], ["Nb", "8f", 0.0519, 0.4159, 0.9035], ["C", "4c", 0.25, 0.25, 0], ["C", "8f", 0.0855, 0.2433, 0.5], ["S", "4e", 0, 0.9238, 0.25], ["S", "8f", 0.1703, 0.4129, 0.2501]], "relaxed_in": "r²SCAN", "before_relaxation": {"source": "a calculated one from the Open Quantum Materials Database", "space_group": "C2/c", "cell": {"a": 9.755, "b": 5.634, "c": 11.781, "beta": 106}, "sites": [["Ti", "8f", 0.1158, 0.0814, 0.0979], ["Ti", "8f", 0.2164, 0.0847, 0.402], ["Nb", "8f", 0.0518, 0.4155, 0.9023], ["C", "4c", 0.25, 0.25, 0], ["C", "8f", 0.0851, 0.2443, 0.5], ["S", "4e", 0, 0.9258, 0.25], ["S", "8f", 0.1711, 0.4124, 0.25]]}}, "values": {"formation_energy_eV_per_atom": -1.289, "energy_above_hull_meV_per_atom": 0, "cohesive_energy_eV_per_atom": 6.56, "band_gap_eV": 0.0, "states_at_fermi_level_per_eV_per_atom": 0.37, "unenhanced_sommerfeld_coefficient_mJ_per_K2_per_mol_of_atoms": 0.88, "density_g_per_cm3": 5.46, "volume_Å3_per_atom": 12.9, "magnetic_order": "none", "dimensions_of_bonding": 3, "is_polar": false, "nearest_neighbours_Å": {"Ti–C": 2.14, "Nb–C": 2.16, "Ti–S": 2.52}, "neighbours": {"Ti1 and Ti2": "3 C at 2.14 to 2.18 Å, 3 S at 2.52 to 2.54 Å, 6 Ti (2 at 2.89 and 4 at 3.24 to 3.43 Å) and 4 Nb (1 at 2.89 and 3 at 3.24 to 3.27 Å) [TiC₃S₃ octahedron, angles 79 to 97°]", "Nb": "3 C (1 at 2.16, 1 at 2.20 and 1 at 2.21 Å), 3 S (2 at 2.58 and 1 at 2.59 Å), 2 Nb at 2.88 and 3.46 Å and 8 Ti (2 at 2.89 and 6 at 3.24 to 3.27 Å) [NbC₃S₃ octahedron, angles 80 to 98°]", "C1": "2 Nb at 2.16 Å and 4 Ti at 2.18 Å", "C2": "4 Ti (2 at 2.14 and 2 at 2.18 Å) and 2 Nb at 2.20 and 2.21 Å", "S1 and S2": "4 Ti at 2.52 to 2.54 Å and 2 Nb at 2.58 to 2.59 Å"}, "lowest_mixture_of_other_formulas": [{"formula": "Ti2CS", "space_group": "P6_3/mmc", "share_of_atoms": 0.5, "formation_energy_eV_per_atom": -1.427, "structure_is_from": "the Materials Project"}, {"formula": "Ti2Nb4C3S3", "space_group": "C2/c", "share_of_atoms": 0.5, "formation_energy_eV_per_atom": -1.13, "structure_is_from": "OQMD"}], "energy_above_that_mixture_meV_per_atom": -11}, "notes_on_the_results": {"notes": ["The hull is built from a list of measured and predicted phases of these elements, in the same method. Most of those were relaxed by a learned potential and then loosely by DFT, which in a few left the potential's cell as it was. Where a further search of such a phase's structure and magnetic order ended lower and lowers the hull, that result counts.", "Through its 3 C and 3 S, each Ti shares a face with 1 Ti, edges with 5 Ti and 4 Nb, and corners with 5 Ti (Ti–C/S–Ti 138 to 180°) and 4 Nb. Through its 3 C and 3 S, Nb shares a face with 1 Nb, edges with 8 Ti and 1 Nb, and corners with 8 Ti and 1 Nb (Nb–C–Nb 180°).", "The formation energy is relative to ω-Ti (lower in r²SCAN than its usual form), bcc Nb, graphite and orthorhombic S₈.", "The relaxed crystal is itself among the listed phases, one from OQMD.", "No lower state came from starting with parallel or opposed spins."]}, "run_times": {"relaxation_and_ground_state": ["The learned potential PET-MAD, first guess at the structure, which DFT may not use (24 atoms): 7 s on 4 vCPUs (AMD EPYC).", "r²SCAN single point (24 atoms, 32 k-points, spin-polarised): 25 s on 4 vCPUs (Intel Xeon).", "r²SCAN single point, 12 runs: from 11 s (24 atoms, 120 k-points, light settings) to 37 s (24 atoms, 120 k-points, spin-polarised, light settings) on 16 vCPUs (Intel Xeon), summing to 5.0 min.", "r²SCAN relaxation, 2 runs (24 atoms): 27 s (144 k-points, 5 steps) and 68 s (288 k-points, 4 steps) on 16 vCPUs (Intel Xeon).", "r²SCAN single point with band energies (24 atoms, 144 k-points, bands at 219 k-points): 45 s on 16 vCPUs (Intel Xeon).", "Together these used 2.0 vCPU-hours."]}}